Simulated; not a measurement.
{"formula": "CuAlSnS4", "space_group": "Imma", "property": "electronic permittivity and Born charges", "method": {"name": "HSE06 perturbation theory, with the ions held, on the structure from r²SCAN", "program": "dft", "known_error": "In our tests of HSE06 on 19 crystals without moments, the electronic permittivity was typically 2% from the measured one, and at worst 35% too low."}, "notes": ["The indices and the reflectance, at normal incidence, hold well below the gap and above the vibrations, and the polarisability is by Clausius and Mossotti's relation. A single permittivity is a mean over directions, and the single index and the reflectance follow from the mean electronic permittivity. The principal indices are listed lowest first, and the birefringence is their spread.", "Tensors have x along a and y in the plane of a and b, and a Born tensor is that of the atom at its site's listed position, with a row for each direction of the field. An element's sites are numbered in the structure's order.", "The structure's stability wasn't tested in HSE06.", "The values leave out spin–orbit coupling.", "The remaining notes are on the crystal's structure and ground state.", "r²SCAN puts Cu's and Ag's filled d levels too high, so such a compound's gap is typically 0.6 to 1.1 eV too narrow, and can close."], "caution": "Some of these results are doubtful; see the notes after them.", "structure": {"cell": {"a": 7.151, "b": 7.288, "c": 10.189}, "sites": [["Cu", "4e", 0, 0.25, 0.6333], ["Al", "4c", 0.25, 0.25, 0.25], ["Sn", "4a", 0, 0, 0], ["S", "8h", 0, 0.0212, 0.2492], ["S", "8i", 0.2493, 0.25, 0.4903]], "relaxed_in": "r²SCAN", "starting_structure": "a calculated one from the Materials Project"}, "values": {"electronic_permittivity": 7.05, "refractive_index": 2.66, "principal_refractive_indices": [2.649, 2.655, 2.661], "birefringence": 0.012, "reflectance_below_the_gap": 0.205, "electronic_polarisability_Å3_per_formula_unit": 21.2, "electronic_permittivity_tensor": [[7.05, 0, 0], [0, 7.02, 0], [0, 0, 7.08]], "born_charges_e": [{"site": "Cu", "mean": 0.65, "tensor": [[0.61, 0, 0], [0, 0.72, 0], [0, 0, 0.63]]}, {"site": "Al", "mean": 3.07, "tensor": [[3.41, 0, 0.75], [0, 2.71, 0], [0.91, 0, 3.09]]}, {"site": "Sn", "mean": 4.08, "tensor": [[3.36, 0, 0], [0, 4.91, 0.77], [0, 0.66, 3.98]]}, {"site": "S1", "mean": -1.92, "tensor": [[-1.85, 0, 0], [0, -1.9, -0.07], [0, -0.18, -2.0]]}, {"site": "S2", "mean": -1.99, "tensor": [[-1.84, 0, -0.22], [0, -2.27, 0], [-0.13, 0, -1.85]]}]}, "ground_state": {"method": "r²SCAN", "program": "dft", "energy_above_hull_meV_per_atom": 0, "magnetic_order": "none"}, "notes_on_the_results": {"notes": ["Where the gap without exact exchange is narrow or closed, as it is here, HSE06's electronic permittivity can be far off."]}, "run_times": {"this_property": ["HSE06 single point (14 atoms, 3×3×3 k-mesh): 12 s on 16 vCPUs (AMD EPYC).", "HSE06 DFPT permittivity and Born charges with their ground state (14 atoms, 3×3×3 k-mesh, 6×6×6 k-mesh for the field's response in a reduced basis, 8×8×8 k-mesh for the sum of the electric susceptibility, 2×2×2 k-mesh for the exact exchange in that response): 21 min on 16 vCPUs (AMD EPYC).", "Together these used 5.7 vCPU-hours."]}}